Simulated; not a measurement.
{"material": "amorphous Si₅₅B₄₅ oxide", "nominal_atomic_percent": {"B": 16.22, "O": 63.96, "Si": 19.82}, "how_its_cells_were_made": "The learned potential PET-MAD-S 1.6 cooled 6 melts of about 99 atoms (starting temperature 4300 to 4500 K) at 120 K/ps, with its pressure corrected to DFT's, to 45% of their starting temperature, and then to 300 K in a few ps. VASP, in r²SCAN+rVV10 without spin, then relaxed each glass's atoms and volume at 0 K. Springs kept the hot anions from pairing. So fast a quench leaves more disorder than a real glass has, and the composition may really crystallise or unmix.", "caution": "Some of these results are doubtful; see the notes after them.", "cell": "Number 3 of 6. One cell's values scatter about the glass's.", "atoms_in_the_cell": {"B": 16, "O": 62, "Si": 19}, "structure": {"method": "A learned potential's quench, last relaxed in r²SCAN+rVV10 by our DFT code.", "cubic_cell_side_angstrom": 10.863, "positions_angstrom": {"B": [[1.56, 7.31, 5.66], [10.69, 9.4, 2.24], [2.7, 5.8, 1.52], [5.52, 6.63, 1.86], [9.56, 10.81, 8.11], [10.1, 0.85, 2.93], [0.31, 6.5, 9.47], [3.43, 10.2, 7.75], [5.38, 5.51, 8.39], [1.04, 10.42, 8.03], [1.53, 8.98, 3.82], [2.54, 1.67, 1.41], [6.45, 10.48, 10.71], [3.28, 2.72, 8.52], [7.7, 8.83, 6.21], [9.59, 5.07, 3.07]], "O": [[0.24, 7.02, 5.76], [10.03, 10.59, 2.15], [3.45, 5.46, 0.41], [6.6, 9.9, 9.47], [4.97, 8.11, 5.22], [2.52, 4.89, 2.53], [1.6, 2.67, 1.55], [4.46, 10.06, 6.89], [10.57, 6.91, 8.31], [7.27, 2.32, 9.63], [6.84, 6.57, 4.11], [4.45, 2.4, 8.43], [1.26, 3.15, 4.09], [9.22, 3.82, 0.52], [6.8, 9.8, 5.82], [2.64, 1.06, 0.2], [1.2, 7.37, 10.01], [2.46, 6.65, 6.45], [2.0, 3.06, 8.51], [4.7, 10.6, 4.29], [3.68, 10.44, 9.07], [4.64, 6.86, 2.89], [3.36, 1.27, 2.45], [9.24, 9.97, 9.13], [9.54, 1.98, 2.45], [2.34, 9.86, 3.15], [7.85, 8.49, 7.56], [6.44, 5.68, 7.53], [10.78, 0.86, 4.12], [5.8, 5.35, 1.46], [2.08, 7.01, 1.6], [0.14, 8.76, 1.08], [8.11, 8.01, 10.41], [2.13, 10.1, 7.27], [8.46, 8.24, 5.22], [0.74, 2.2, 6.38], [10.71, 10.6, 7.4], [8.7, 0.95, 7.74], [2.45, 0.93, 4.89], [7.13, 9.99, 0.94], [8.89, 5.77, 6.61], [6.04, 7.68, 1.18], [0.31, 4.69, 7.15], [0.07, 5.28, 10.05], [7.83, 3.42, 7.32], [10.8, 4.69, 2.54], [8.48, 4.29, 2.9], [8.47, 5.16, 9.17], [4.12, 5.45, 7.89], [9.47, 6.26, 3.72], [7.16, 2.46, 1.39], [5.59, 5.43, 9.72], [5.67, 0.71, 0.03], [9.78, 2.94, 9.03], [8.27, 8.11, 2.42], [4.58, 5.55, 5.21], [1.13, 10.63, 9.38], [0.23, 8.86, 3.44], [5.03, 3.23, 0.14], [2.07, 8.25, 4.83], [2.59, 9.26, 0.28], [2.69, 4.04, 6.23]], "Si": [[6.28, 2.2, 0.04], [2.54, 10.57, 10.21], [7.89, 5.02, 7.65], [4.93, 4.83, 0.2], [1.51, 8.09, 0.54], [10.43, 6.11, 6.92], [7.94, 9.02, 9.11], [3.51, 5.43, 6.4], [8.27, 7.33, 3.89], [1.31, 3.84, 2.66], [9.63, 4.3, 9.92], [8.36, 2.36, 8.43], [1.06, 1.74, 4.86], [5.26, 6.77, 4.39], [5.21, 9.68, 5.54], [3.27, 0.22, 3.69], [8.58, 3.09, 1.8], [7.47, 8.4, 1.03], [1.39, 3.52, 7.04]]}}, "density": {"method": "The volume that VASP's r²SCAN+rVV10 gave after the learned potential's quench.", "known_error": "It was 4% from the measured density (root mean square) in 45 oxide glasses and dense films.", "g_per_cm3": 2.2}, "thermal_conductivity": {"method": "Calculated by the harmonic theory of Allen and Feldman, in r²SCAN+rVV10 without spin, by our plane-wave PAW DFT code. That relaxed the cell's atoms again at its volume, to 0.003 eV/Å, and found its force constants by perturbation theory, at 500 eV and Γ. They were interpolated to 4×4×4 wavevectors, with the long-ranged forces of the Born charges. A mode's diffusivity sums its couplings to the others by the heat flux, and we gave that sum's delta function a Gaussian's standard deviation of 1.8 meV, which is four spacings of the lower half of the modes. The modes have Bose–Einstein statistics, and the structure is frozen at every temperature. Anharmonicity, the long free paths of sound waves, any electrons' heat and a film's interfaces are left out.", "known_error": "It usually reads low, and it failed its check on films. For about 55 bulk oxide glasses at room temperature, it gave a median 0.8 of the measured value, and 0.65 to 1.1 for eight in ten. About a quarter of those were measured as diffusivities, which we multiplied by our own heat capacities. For 19 oxide and nitride films the median was 0.8 too, but that range was 0.5 to 1.6, and it predicted the changes between one laboratory's films no better than assuming none. In–Zn and In–Ga–Zn oxides read 0.45 to 0.75, and no oxide of Hf or Zr could be checked. Other temperatures are nearly unchecked, and the cold values can be much lower still, as Si₃N₄'s was at 100 K.", "at_300_k_w_per_m_k": 0.742, "along_x_y_and_z_at_300_k_w_per_m_k": [0.648, 0.749, 0.83], "by_temperature_w_per_m_k": {"100 K": 0.37, "150 K": 0.506, "200 K": 0.606, "250 K": 0.682, "300 K": 0.742, "400 K": 0.831, "500 K": 0.893, "600 K": 0.936}}, "dielectric_response": {"method": "Perturbation theory in r²SCAN+rVV10 by our DFT code, on a shifted 2×2×2 mesh, with the ions' part from the harmonic modes at Γ. One soft mode can dominate that part in a cell.", "known_error": "These weren't themselves checked against measurements. In 356 oxide cells both constants were a median 2% above those of a method in VASP, whose static constant erred by about 25% against measured oxides. That one was 1.6 to 1.8 times too high for five of nine films with much La or Zr, and only 0.4 to 0.6 of the four highest measured constants, those of Nb₂O₅, SrTa₂O₆, LaLuO₃ and a bismuth borate.", "electronic_dielectric_constant": 2.22, "static_dielectric_constant": 3.83, "mean_born_charges_e": {"B": 2.18, "O": -1.56, "Si": 3.24}}, "notes_on_the_results": {"caution": ["In this cell, as last relaxed in r²SCAN+rVV10 by our DFT code, boron has only two neighbours within 2 Å at 1 of 16 sites. The learned potential's fast quench often leaves such atoms, which a real glass needn't have. In r²SCAN+rVV10, cells with them typically have a harmonic mode at 1,800 to 2,100 cm⁻¹, which cells without them lack."]}, "run_times": ["r²SCAN+rVV10 relaxation, perturbation theory with a field and Allen–Feldman sums in our DFT code (97 atoms): 386 s on 16 vCPUs (AMD EPYC)."]}